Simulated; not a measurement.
{"formula": "NiPd4Ag2", "space_group": "Cmmm", "property": "orbital make-up of the electronic states", "method": {"name": "r²SCAN, with Löwdin's projections of the states", "program": "our DFT code", "known_error": "In our tests on 61 crystals, our DFT code and VASP agreed within 0.05 eV on a centre and 1 point on a share nine times in ten, but another choice of orbitals often changes a share by 10 to 60% of itself, and typically moves a centre by 0.1 eV, or by 0.3 for an early metal's d and 0.7 for a metal's p."}, "notes": ["Our DFT code projects the states on free atoms' orbitals, made orthogonal by Löwdin's method, and our own script averages over energy, so counts and shares are approximate.", "A shell's centre is the mean energy of the middle 80% of its filled states, over all its element's atoms, and its marks are the means around their 10% and 90% points. Its count includes its share of the bonds, so a formally empty shell has one too.", "Energies are from the Fermi level, and states are counted down to −12 eV. A shell may have gaps between its marks, so its centre is a mean and needn't be a level. Weight in a distant band can pull a mark far out, and the centre too.", "Densities of states are of both spins, and are converged to about 5%, except beside narrow peaks and in dips. Those at the Fermi level are averaged over about 0.1 eV, so beside a steep edge they take in its tail.", "The rest of the states lies in shells that aren't named, such as most elements' outer s, or in no orbital, as between the atoms. Most metals' empty p shells aren't projected on, so their neighbours' counts and shares take in part of that weight.", "The remaining notes are on the crystal's structure and ground state.", "r²SCAN can give a metal moments that are too large, or that the real one lacks, and can choose the wrong order."], "caution": "The crystal's structure or ground state is in some doubt; see the notes after the results.", "structure": {"cell": {"a": 2.78, "b": 27.692, "c": 2.768}, "sites": [["Ni", "2a", 0, 0, 0], ["Pd", "4i", 0, 0.1317, 0], ["Pd", "4j", 0, 0.44, 0.5], ["Ag", "4j", 0, 0.2943, 0.5]], "relaxed_in": "r²SCAN", "starting_structure": "a calculated one from the Alexandria database"}, "values": {"filled_shells": {"Ni 3d": {"electrons_per_atom": 8.7, "centre_eV": -2.17, "lower_mark_eV": -4.3, "upper_mark_eV": -0.6}, "Pd 4d": {"electrons_per_atom": 9.4, "centre_eV": -2.55, "lower_mark_eV": -4.7, "upper_mark_eV": -0.7}, "Ag 4d": {"electrons_per_atom": 9.9, "centre_eV": -4.47, "lower_mark_eV": -5.7, "upper_mark_eV": -2.8}}, "states_at_the_fermi_level_per_eV_per_atom": 0.55, "mean_states_per_eV_per_atom_in_ranges_from_the_fermi_level": {"−1.5 to 0 eV": 1.48, "−0.3 to 0 eV": 0.64, "0 to 0.3 eV": 0.61, "0 to 1.5 eV": 0.42}, "shares_at_the_fermi_level_percent": {"Pd 4d": 54, "Ni 3d": 24, "Ag 4d": 2, "the rest": 20}, "states_at_the_fermi_level_per_eV_per_atom_of_its_element": {"Ni 3d": 0.91, "Pd 4d": 0.51, "Ag 4d": 0.038}}, "ground_state": {"method": "r²SCAN", "program": "our DFT code", "energy_above_hull_meV_per_atom": 44, "magnetic_order": "ferromagnetic", "kind_of_order_is_decided_in_this_method": false}, "notes_on_the_results": {"notes": ["Within 1.5 eV of the Fermi level the density of states, per eV and atom and averaged over about 0.1 eV, is highest (2.24) at −0.95 eV. Within 1.5 eV of the Fermi level it is lowest (0.25) at the upper end of that range.", "The remaining notes are on the crystal's structure and ground state.", "The magnetic order is undecided, since the lowest states are too close to rank with confidence."]}, "run_times": {"this_property": ["Our DFT code, r²SCAN single point with density of states (7 atoms, 13×13×13 k-mesh, 24×24×24 k-mesh for the density of states, spin-polarised): 3.0 min on 16 vCPUs (AMD EPYC)."]}}